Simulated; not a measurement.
{"formula": "AgZrF5", "space_group": "Immm", "property": "band gap under pressure", "method": {"name": "r²SCAN, from cells of slightly less and more volume with the shape and atoms relaxed, at 0 K", "program": "dft", "known_error": "In our tests of r²SCAN on nine mostly stiff crystals without moments, the gap's dE/d ln V was on average 1.0 eV from the measured one and its dE/dP 7 meV per GPa, though a soft crystal's error per GPa can be many times that."}, "notes": ["The remaining notes are on the crystal's structure and ground state.", "r²SCAN puts Cu's and Ag's filled d levels too high, so such a compound's gap is typically 1 to 2 eV too narrow, and can close."], "caution": "Some of these results are doubtful; see the notes after them.", "structure": {"cell": {"a": 4.164, "b": 6.968, "c": 8.608}, "sites": [["Ag", "2a", 0, 0, 0], ["Zr", "2c", 0.5, 0.5, 0], ["F", "2d", 0.5, 0, 0.5], ["F", "4h", 0, 0.2859, 0.5], ["F", "4i", 0, 0, 0.2701]], "relaxed_in": "r²SCAN", "starting_structure": "a calculated one from the Alexandria database"}, "values": {"gap_slope_with_pressure_meV_per_GPa": -46.3, "gap_slope_with_log_volume_eV": 1.79, "least_direct_gap_slope_with_log_volume_eV": 4.23, "hydrostatic_bulk_modulus_GPa": 38.8}, "ground_state": {"method": "r²SCAN", "program": "dft", "energy_above_hull_meV_per_atom": 90, "band_gap_eV": 3.44, "magnetic_order": "none"}, "notes_on_the_results": {"notes": ["With 2% less and more volume (steps of 0.02 in ln V), and the shape and atoms relaxed, the pressure changes by +0.83 and −0.72 GPa, which is a bulk modulus of 38.8 GPa. Each 1% of volume changes a by 0.10%, b by 0.73% and c by 0.17%.", "The r²SCAN gap changes by −36 meV when squeezed and by +36 meV when stretched, so dE/d ln V is 1.79 eV and dE/dP is −46.3 meV per GPa.", "The least direct gap changes by −89 meV when squeezed and by +80 meV when stretched, so its dE/d ln V is 4.23 eV and its dE/dP is −109.0 meV per GPa.", "Its elastic constants didn't settle whether the structure is mechanically stable, and these results are for it with its symmetry kept.", "The remaining notes are on the crystal's structure and ground state.", "The crystal's relaxation began in space group C2/c with 14 atoms in the primitive cell, and ended within 0.03 Å of the higher symmetry of space group Immm."]}, "run_times": {"this_property": ["r²SCAN relaxation in a fixed cell, 6 runs (7 atoms, 360 k-points): from 5 s (1 step) to 13 s (3 steps) on 16 vCPUs (AMD EPYC), summing to 52 s.", "r²SCAN single point with band energies, 3 runs (7 atoms): from 8 s (96 k-points, bands at 55 k-points) to 8 s (80 k-points, bands at 48 k-points) on 4 vCPUs (AMD EPYC), summing to 24 s.", "Together these used 15 vCPU-minutes."]}}